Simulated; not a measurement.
{"formula": "Tl2Np2ZrSe6", "space_group": "C2/m", "property": "magnetic ordering temperature, exchange couplings and magnons", "method": {"name": "r²SCAN+rVV10 fit to collinear orders' energies, with a classical Monte Carlo", "program": "The DFT code and UppASD 6.0.2", "known_error": "Our tests had too few crystals with such spins to give its error."}, "notes": ["These values belong to the calculated collinear order, which may well not be the real one, and another order would have others.", "The couplings are from the energies of collinear orders, with the relaxed crystal held. 16 runs were made, in cells of up to 22 atoms. The k-meshes have 30 to 63 points.", "The Curie–Weiss temperature is much rougher than an ordering temperature, and can have the wrong sign where couplings compete.", "With the same couplings, quantum spins S would have mean-field and Curie–Weiss temperatures (S + 1)/S times as large as these classical ones.", "The remaining notes are on the crystal's structure and ground state.", "A partly filled 5f shell has several states in r²SCAN, and a calculation can end in one that is up to 0.1 eV per atom above the lowest, with another gap and another ranking of the magnetic orders.", "The ground state's moments on neptunium are the spins alone, without the orbital moments that spin–orbit coupling brings. The real moments on neptunium, and their order, may be quite different, or they may vanish.", "r²SCAN puts the filled 5f levels of neptunium too high and the empty ones too low, so the real gap may be much wider than r²SCAN's.", "The ground state's two gaps alone don't show whether spin–orbit coupling has inverted the bands.", "With spin–orbit coupling a gap in r²SCAN+rVV10 is usually too narrow, unless the bands are inverted, so it needn't be nearer the real one than the gap without.", "r²SCAN+rVV10 can choose the wrong magnetic order, or give one to a crystal that really has none."], "caution": "Some of these results are doubtful; see the notes after them.", "values": {"curie_temperature_K": null}, "structure": {"cell": {"a": 7.155, "b": 12.312, "c": 8.005, "beta": 107.84}, "sites": [["Tl", "4g", 0, 0.1715, 0], ["Np", "4h", 0, 0.3332, 0.5], ["Zr", "2c", 0, 0, 0.5], ["Se", "4i", 0.2401, 0, 0.2929], ["Se", "8j", 0.228, 0.1555, 0.7054]], "relaxed_in": "r²SCAN+rVV10", "starting_structure": "a calculated one from the Alexandria database"}, "ground_state": {"method": "r²SCAN+rVV10", "program": "dft", "energy_above_hull_meV_per_atom": 27, "magnetic_order": "ferromagnetic", "kind_of_order_is_decided_in_this_method": false}, "notes_on_the_results": {"notes": ["Because of the f moments of Np, none of the figures below is given as a value.", "They are fitted to E = −Σ J e·e over pairs of unit vectors, so a positive J favours parallel spins. There are 7 couplings, out to 8.2 Å, which take in those of longer bonds. Of the couplings, 2 are too small to tell from none, and taken as none. The fit misses the energies by 0.17 meV per spin, where those energies span 12 meV per spin. So large a misfit could hide weak couplings that matter, so the results are rough. The spins are Np 4.0 μB, by the orders' net moments. Spin–orbit coupling is left out, and the functional describes the f moments of Np badly, so what follows may be far from the truth.", "The chief couplings in meV, each with the first atom's number of such neighbours: Np–Np +4.87 (1 at 4.11 Å), +4.30 (2 at 4.12 Å), −0.23 (4 at 7.12 Å), −0.23 (2 at 7.16 Å), −2.05 (1 at 8.20 Å).", "All of one atom's couplings add up to: Np +10.0 meV.", "Cooled in UppASD, the model ends in a spiral or canted state, 0.38 meV per spin below this order. That gain is 7.1% of the cooled state's energy. In that state the Np–Np pairs at 4.12 Å that are parallel in this order have a mean cosine of +0.82, and the Np–Np pairs at 8.20 Å that are parallel in this order have a mean cosine of −0.29.", "In a classical Monte Carlo (UppASD) the cooled state orders at 9.0 K, against 41 K in mean field. That state isn't the collinear order that was calculated. In one direction its order has next to no stiffness, since its layers or chains are hardly coupled or since couplings cancel, and a lone layer or chain of such spins never quite orders. So the Monte Carlo's figure is only an estimate: the temperature at which the order spreads across the finite sample that was simulated, or across one of its layers. Whether and where the real crystal orders would depend on its anisotropy and on quantum fluctuations, which are left out. The Curie–Weiss temperature is +39 K for these classical spins.", "The remaining notes are on the crystal's structure and ground state.", "The magnetic order is undecided, since the lowest states are too close to rank with confidence."]}, "run_times": {"this_property": ["r²SCAN+rVV10 single point, 16 runs (spin-polarised): from 35 s (22 atoms, 30 k-points) to 7.8 min (22 atoms, 32 k-points) on 16 vCPUs, summing to 44 min.", "UppASD, classical Heisenberg Monte Carlo temperature scan with the model's ground state (2 spins and 10 couplings per cell, supercells of some thousands of spins): 44 s on 16 vCPUs (Intel Xeon).", "Together these used 12 vCPU-hours."]}}